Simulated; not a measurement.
{"property": "migration barrier of a dopant or an impurity", "host": "BN", "host_structure": "zinc-blende", "guest": "Ag", "defect": "interstitial Ag", "charge": 1, "unpaired_electrons": 0, "choice_of_charge": "A rough first look in r²SCAN tried the charges +2, +1 and 0. This one was taken as the lowest of those over part of the gap. It needn't be the stable one at a given Fermi level.", "definition": "The highest point of the lowest path that was found on which the guest can travel without end in at least one direction, counted from the defect's lowest form (a form is a relaxed local minimum), at a fixed charge and spin. As for diffusion in equilibrium, the path needn't pass through that form, though a guest that starts there has to get out of it first. The guest may take a host atom's site while that atom stays beside it (within 3.3 Å for the lowest form, unless the path has a lower one, and about 4.7 Å on the way, or 0.3 Å more in the larger cell). It leaves out the energy to form the defect, and any trapping at others.", "method": "Plane-wave PAW DFT in our DFT code, on the host's r²SCAN lattice, with the supercell fixed and all atoms free. Forms were relaxed from many starts and joined by climbing-image elastic bands, in r²SCAN at 420 eV, in 128 sites with one mean-value k-point. The search then went on from its low forms and hops in 432 sites with the Γ point. In all it took 125 relaxations and 99 bands in r²SCAN. r²SCAN's barrier is from single points on the deciding structures, at 520 eV with one mean-value k-point. HSE06's adds to each of those the change from r²SCAN to HSE06 in the 128-site cell, where both relaxed the forms and the bands. HSE06 had no search of its own. The barrier has no spin polarisation. Single points at 420 eV, with the searches' k-points, then tested the lowest form and the highest saddle against r²SCAN's triplet and, if that lay under 2.5 eV above, against a start with opposite spins. Warnings about magnetism can come from those. A charged cell has a uniform background, and no correction, which would nearly cancel in a barrier. There is no zero-point, thermal, spin–orbit or added dispersion term.", "known_errors": "Against measured barriers of interstitials, r²SCAN missed 13 in covalent semiconductors, mostly silicon, by 0.11 eV on average (at worst 0.75 too low); 5 of H, Li and He in TiO₂, SnO₂ and In₂O₃ by 0.42 eV on average (at worst 1.15 too low); and 10 loosely measured ones, most in nitrides, by 0.43 eV on average (at worst 1.15 too low). HSE06 did about as well. None was of a halogen or in HfO₂, ZrO₂ or Al₂O₃, and a measured barrier can include trapping or be along a harder direction. The search can miss a lower form or path. A second one, with other random starts and twice the effort, moved 3 of 97 barriers by over 0.1 eV. VASP, on the same structures, came within 0.02 eV of 18 r²SCAN barriers of closed-shell defects in hosts with a gap, on average, and 0.11 at worst.", "migration_barrier_eV": {"r2SCAN": 1.63, "HSE06": 1.57}, "r2SCAN_barrier_is_for_travel": "in all three dimensions", "directions": {"about": "These are r²SCAN's as relaxed, and those by extent count from form A. Directions and planes are in the conventional cell, and stand for their equivalents, which together may span more dimensions than one path does. All but the lowest had a lighter search, and so are upper bounds.", "r2SCAN_barriers_by_extent_of_travel_eV": {"in all three dimensions": 1.63}, "if_it_never_rests_on_a_host_site": {"r2SCAN_barrier_eV": 1.53, "from_a_form_whose_r2SCAN_energy_is_eV": 0.82, "which_is": "Ag between the sites. Nearest to the guest are 3 N at 1.91 Å, 3 B at 1.93 Å, 1 B at 2.31 Å and 1 N at 2.37 Å."}}, "path": {"about": "Structures and energies here are r²SCAN's as relaxed, before the final single points, and energies count from form A. A letter stands for all of a form's copies by symmetry, and a hop may be taken either way. Up to five of the lowest forms are listed, with those on the path. Other atoms than those named may lie well off their sites.", "forms": {"A": {"r2SCAN_energy_eV": 0.0, "is": "Ag on a site of B, with a displaced B atom 2.0 Å from it. Nearest to the guest are 4 N at 1.95 to 1.96 Å and 1 B at 2.03 Å."}, "B": {"r2SCAN_energy_eV": 0.22, "is": "Ag 0.3 Å from a site of N, with a displaced N atom 2.6 Å from it. Nearest to the guest are 4 B at 1.97 to 2.02 Å and 1 N at 2.11 Å."}, "C": {"r2SCAN_energy_eV": 0.44, "is": "Ag on a site of B, with a displaced B atom 1.9 Å from it. Nearest to the guest are 4 N at 1.90 to 2.05 Å and 1 B at 1.94 Å."}, "D": {"r2SCAN_energy_eV": 0.82, "is": "Ag between the sites. Nearest to the guest are 3 N at 1.91 Å, 3 B at 1.93 Å, 1 B at 2.31 Å and 1 N at 2.37 Å."}, "E": {"r2SCAN_energy_eV": 1.33, "is": "Ag 0.9 Å from a site of B. Nearest to the guest are 1 B at 1.75 Å and 2 N at 1.80 Å."}}, "hops": [{"hop": 1, "between": ["C", "A"], "largest_moves": "B by 1.8 Å", "r2SCAN_energies_along_it_eV": [0.44, 0.86, 1.31, 0.78, 0.08, 0.0]}, {"hop": 2, "between": ["E", "C"], "largest_moves": "B by 0.9 Å and Ag by 0.7 Å", "r2SCAN_energies_along_it_eV": [1.33, 1.39, 1.17, 0.64, 0.44]}, {"hop": 3, "between": ["D", "E"], "largest_moves": "Ag by 0.8 Å and N by 0.7 Å", "r2SCAN_energies_along_it_eV": [0.82, 1.18, 1.63, 1.51, 1.33], "is_the_highest": true}], "a_sequence_of_hops_that_repeats": [1, 2, 3, 3, 2, 1], "at_the_highest_saddle": "Nearest to the guest are 3 B at 1.82 to 2.02 Å and 3 N at 1.83 to 1.96 Å."}, "r2SCAN_as_relaxed_by_sites_in_the_supercell_eV": {"128": 1.69, "432": 1.63, "128, for the larger cell's form and saddle": 1.76}, "structures": {"about": "The cells are the host's r²SCAN ones. The atoms are those within 4.5 Å of the guest, in Å from it, as r²SCAN relaxed them. The saddle needn't lie beside the lowest form.", "space_group": "F-43m (216)", "conventional_cell_ang": [[3.61, 0.0, 0.0], [0.0, 3.61, 0.0], [0.0, 0.0, 3.61]], "supercell_ang": [[0.0, 10.829, 10.829], [10.829, 0.0, 10.829], [10.829, 10.829, 0.0]], "lowest_form": ["Ag 0.00 0.00 0.00", "N 1.28 1.03 -1.05", "N -1.05 -1.28 -1.03", "N -1.03 1.05 1.28", "N 1.13 -1.13 1.13", "B -1.17 1.17 -1.17", "B -1.91 -0.40 -1.73", "B -1.73 1.90 0.40", "B 0.40 1.74 -1.90", "B 0.05 -1.97 -1.77", "B 1.97 1.77 0.05", "B -1.78 -0.05 1.97", "B 1.98 -0.08 -1.78", "B 0.08 1.78 1.98", "B -1.78 -1.98 0.08", "B 1.91 -1.91 0.11", "B 1.91 -0.11 1.91", "B 0.11 -1.91 1.91", "N -2.64 0.78 -0.91", "N -0.91 2.64 -0.78", "N -0.78 0.91 -2.64", "N 0.98 -0.99 -2.63", "N 0.99 2.63 0.98", "N -2.63 -0.98 0.99", "N 2.80 0.83 0.98", "N 0.98 -2.80 -0.83", "N -0.83 -0.98 2.80", "N 2.80 -0.99 -0.83", "N 0.98 0.83 2.81", "N -0.83 -2.80 0.99", "B 0.12 -0.12 -3.55", "B 0.12 3.55 0.12", "B -3.55 -0.12 0.12", "B 3.70 -0.08 0.08", "B 0.08 -3.70 0.08", "B 0.08 -0.08 3.70", "N -2.71 -1.04 -2.72", "N -2.72 2.71 1.04", "N 1.04 2.72 -2.71", "N 2.86 2.69 -0.83", "N -0.83 -2.86 -2.69", "N -2.69 0.83 2.86", "N 2.86 0.82 -2.70", "N -2.70 -2.86 -0.82", "N -0.82 2.70 2.86", "N 2.82 -2.82 0.98", "N 2.82 -0.98 2.82", "N 0.98 -2.82 2.82", "B -3.57 1.73 -1.77", "B -1.73 1.77 -3.57", "B -1.77 3.57 -1.73", "B -1.73 -1.94 -3.58", "B 1.94 3.58 -1.73", "B -3.58 1.73 1.94", "B 1.95 1.73 -3.59", "B -3.59 -1.95 -1.73", "B -1.73 3.59 1.95", "B 1.89 -1.90 -3.54", "B 1.90 3.54 1.89", "B -3.54 -1.89 1.90", "B 3.73 1.74 -1.74", "B -1.74 -3.73 -1.74", "B -1.74 1.74 3.73", "B 1.88 -3.70 -1.73", "B 3.70 1.73 1.89", "B -1.73 -1.88 3.70", "B 3.70 -1.89 -1.73", "B 1.89 1.73 3.70", "B -1.73 -3.70 1.89"], "highest_saddle": ["Ag 0.00 0.00 0.00", "B 1.70 0.21 -0.61", "N 0.16 1.64 0.80", "N 0.18 -0.83 -1.68", "B -0.48 0.66 1.74", "N -1.76 -0.82 0.27", "B -0.80 -1.76 -0.58", "B 1.19 -1.53 1.34", "B -0.67 2.23 -0.39", "N 2.24 -0.65 0.43", "N -1.55 1.18 -1.37", "N 0.30 -0.55 2.32", "B -0.66 0.24 -2.38", "N 0.25 -2.46 0.41", "B -2.52 0.23 -0.51", "N 2.19 1.23 -1.43", "B 1.26 2.26 1.45", "N -1.61 1.26 2.34", "B 1.20 -1.61 -2.38", "B -2.49 -1.56 1.32", "N 0.28 3.00 -1.34", "B 1.16 2.09 -2.28", "N 2.12 1.22 2.27", "N -1.62 -2.55 -1.47", "B 3.06 0.32 1.37", "N 0.28 1.18 -3.19", "B 1.23 0.33 3.20", "B 3.07 -1.58 -0.50", "N -1.60 3.07 0.46", "N 2.10 -2.44 -1.39", "B -2.48 2.13 1.34", "B -0.64 -1.50 3.15", "N -3.35 1.18 0.43", "B 1.18 -3.35 -0.49", "N -1.53 -2.41 2.23", "B -0.64 -3.34 1.34", "N -1.58 -0.64 -3.24", "N 2.13 3.04 0.45", "N -3.40 -0.64 -1.43", "B -2.49 -1.55 -2.33", "B 3.05 2.14 -0.45", "B 3.06 0.26 -2.35", "N 2.07 -2.41 2.23", "N 2.11 -0.63 -3.22", "N 0.30 3.12 2.35", "B -2.44 2.09 -2.28", "B -0.62 2.20 3.23", "B -2.47 0.29 3.17", "N -3.35 -0.62 2.24", "N 0.28 -2.49 -3.25", "B 1.19 3.92 -0.46", "N 3.92 1.21 0.44", "B -0.65 -3.38 -2.34", "N 3.92 -0.63 -1.40", "N -3.39 -2.47 0.42", "B -2.50 -3.38 -0.49", "B -0.64 3.96 1.38", "N 0.29 1.23 4.07", "B 1.18 0.28 -4.10", "N -1.54 -0.60 4.05", "B -0.64 -1.54 -4.12", "B -4.25 0.28 1.33", "N 0.27 -4.24 -1.39"]}, "warnings_in_any_run_including_those_set_aside": {"cutoff_below_recommended": "The cutoff of 420 eV is below the recommended 500 eV.", "lost_moment": "An atom or the cell lost its initial magnetic moment.", "changed_spin": "The magnetic moment of an atom or the cell changed by 0.1 Bohr magnetons between two SCF runs.", "neb_end_point": "The last end point is at least 0.500 eV higher than another geometry on the same side of the energy maximum, so the barrier from this end point is underestimated.", "neb_electronic_states": "The barrier may be based on energies from two different electronic states."}, "run_times": ["a first look at one charge, with several r²SCAN relaxations side by side, in our DFT code (129 atoms): 212 s on 16 vCPUs (AMD EPYC).", "a stretch of the search, which is many r²SCAN relaxations and elastic bands, in our DFT code, 2 runs (129 to 433 atoms): 3,390 to 5,663 s each on 16 vCPUs (AMD EPYC).", "r²SCAN single point, in our DFT code, 2 runs (129 atoms): 14 to 16 s each on 16 vCPUs (AMD EPYC).", "r²SCAN single point, at the higher cutoff and on the finer mesh, in our DFT code, 2 runs (433 atoms): 49 to 71 s each on 16 vCPUs (AMD EPYC).", "relaxations in r²SCAN and then in HSE06, in our DFT code (129 atoms): 63 s on 16 vCPUs (AMD EPYC).", "elastic bands in r²SCAN and then in HSE06, with their ends' relaxations, in our DFT code (129 atoms): 253 s on 16 vCPUs (AMD EPYC).", "HSE06 single point, in our DFT code (129 atoms): 35 s on 16 vCPUs (AMD EPYC).", "r²SCAN single points that test a closed shell against spin-polarised states, in our DFT code, 3 runs (129 to 433 atoms): 39 to 366 s each on 16 vCPUs (AMD EPYC)."]}